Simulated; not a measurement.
{"formula": "SrNi2Zn3", "space_group": "Cmcm", "property": "relaxed structure and formation energy", "method": {"name": "r²SCAN", "program": "dft", "known_error": "On alloys and other crystals with few anions or none in our tests, it missed measured formation enthalpies by 0.05 eV per atom and volumes by 1.5% on average. Its competing phases and elements may have used any of our builds. Put on one zero, their energies agreed within 0.13 meV per atom in nine of ten, but about one magnetic run in fifty ended in another state."}, "notes": ["A learned potential took the relaxation's first steps, and DFT finished it. No distortion of lower symmetry was looked for, except any that an order of spins or orbitals brings, so the crystal may be unstable against one.", "The hull is built from a list of measured and predicted phases of these elements, in the same method. Most of those were relaxed by a learned potential and then loosely by DFT, which in a few left the potential's cell as it was.", "In our tests the cohesive energies of 22 transition metals missed by 0.4 eV per atom on average, and a compound carries its elements' errors in proportion.", "The states at the Fermi level are averaged over about 0.1 eV.", "A label such as Zn1 counts that element's sites, in the structure's order.", "The formation energy is relative to fcc Sr (ferromagnetic in r²SCAN, unlike the real metal; the moments lower that metal by about 8 meV per Sr atom), ferromagnetic fcc Ni and hcp Zn."], "values": {"formation_energy_eV_per_atom": -0.267, "energy_above_hull_meV_per_atom": 0, "cohesive_energy_eV_per_atom": 2.85, "band_gap_eV": 0.0, "states_at_fermi_level_per_eV_per_atom": 0.42, "unenhanced_sommerfeld_coefficient_mJ_per_K2_per_mol_of_atoms": 0.99, "density_g_per_cm3": 6.59, "volume_Å3_per_atom": 16.85, "magnetic_order": "none", "dimensions_of_bonding": 3, "is_polar": false, "nearest_neighbours_Å": {"Ni–Zn": 2.42, "Sr–Zn": 3.1}, "neighbours": {"Sr": "11 Zn at 3.10 to 3.72 Å, 8 Ni (4 at 3.46 and 4 at 3.59 Å) and 2 Sr at 3.67 Å", "Ni": "6 Zn (2 at 2.42, 2 at 2.46 and 2 at 2.49 Å), 2 Ni at 2.57 Å and 2 Sr at 3.46 Å", "Zn1": "4 Ni at 2.46 Å, 4 Zn (2 at 2.59 and 2 at 2.74 Å) and 3 Sr (1 at 3.13 and 2 at 3.36 Å)", "Zn2": "4 Ni (2 at 2.42 and 2 at 2.49 Å), 3 Zn (1 at 2.59 and 2 at 2.77 Å) and 4 Sr (1 at 3.10, 2 at 3.29 and 1 at 3.72 Å)"}, "lowest_mixture_of_other_formulas": [{"formula": "SrNiZn2", "space_group": "Cmcm", "share_of_atoms": 0.667, "formation_energy_eV_per_atom": -0.232, "structure_is_from": "OQMD"}, {"formula": "NiZn", "space_group": "P4/mmm", "share_of_atoms": 0.333, "formation_energy_eV_per_atom": -0.254, "structure_is_from": "the Materials Project"}], "energy_above_that_mixture_meV_per_atom": -27}, "structure": {"cell": {"a": 9.953, "b": 7.918, "c": 5.131}, "sites": [["Sr", "4c", 0, 0.1655, 0.25], ["Ni", "8e", 0.2942, 0, 0], ["Zn", "4c", 0, 0.5605, 0.25], ["Zn", "8g", 0.2001, 0.769, 0.25]], "relaxed_in": "r²SCAN", "before_relaxation": {"source": "a calculated one from the Open Quantum Materials Database", "space_group": "Cmcm", "cell": {"a": 9.995, "b": 8.018, "c": 5.187}, "sites": [["Sr", "4c", 0, 0.1657, 0.25], ["Ni", "8e", 0.2927, 0, 0], ["Zn", "4c", 0, 0.5594, 0.25], ["Zn", "8g", 0.1979, 0.77, 0.25]]}}, "notes_on_the_results": {"notes": ["Another structure of this formula, one built by analogy with a form of CaNi₂Zn₃, in space group P6/mmm, lies 30 meV per atom above the crystal.", "The relaxed crystal is itself among the listed phases, one from OQMD.", "No lower state came from starting with parallel or opposed spins."]}, "run_times": {"relaxation_and_ground_state": ["The learned potential PET-OMat, first guess at the structure, which DFT may not use (12 atoms): 11 s on 4 vCPUs (AMD EPYC).", "r²SCAN single point, 7 runs (12 atoms): from 25 s (180 k-points, light settings) to 80 s (180 k-points, spin-polarised, light settings) on 4 vCPUs (Intel Xeon), summing to 6.3 min.", "r²SCAN single point, 4 runs: from 6 s (12 atoms, 480 k-points) to 13 s (24 atoms, 90 k-points, spin-polarised, light settings) on 16 vCPUs (AMD EPYC), summing to 34 s.", "r²SCAN relaxation (12 atoms, 192 k-points, 5 steps): 6 s on 16 vCPUs (AMD EPYC).", "r²SCAN single point with band energies (12 atoms, 216 k-points, bands at 222 k-points): 39 s on 16 vCPUs (Intel Xeon).", "Together these used 47 vCPU-minutes."]}}